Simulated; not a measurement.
{"formula": "AgGa5Se4S4", "space_group": "P-42m", "property": "electronic permittivity and Born charges", "method": {"name": "HSE06 perturbation theory, with the ions held, on the structure from r²SCAN", "program": "dft", "known_error": "In our tests of HSE06 on 19 crystals without moments, the electronic permittivity was typically 2% from the measured one, and at worst 35% too low."}, "notes": ["The indices and the reflectance, at normal incidence, hold well below the gap and above the vibrations, and the polarisability is by Clausius and Mossotti's relation. A single permittivity is a mean over directions, and the single index and the reflectance follow from the mean electronic permittivity. The principal indices are listed lowest first, and the birefringence is their spread.", "Tensors have x along a and y in the plane of a and b, and a Born tensor is that of the atom at its site's listed position, with a row for each direction of the field. An element's sites are numbered in the structure's order.", "The structure's stability wasn't tested in HSE06.", "The remaining notes are on the crystal's structure and ground state.", "r²SCAN puts Cu's and Ag's filled d levels too high, so such a compound's gap is typically 0.6 to 1.1 eV too narrow, and can close."], "caution": "Some of these results are doubtful; see the notes after them.", "values": {"electronic_permittivity": 5.92, "refractive_index": 2.43, "principal_refractive_indices": [2.416, 2.442, 2.442], "birefringence": 0.026, "reflectance_below_the_gap": 0.174, "electronic_polarisability_Å3_per_formula_unit": 48.8, "electronic_permittivity_tensor": [[5.96, 0, 0], [0, 5.96, 0], [0, 0, 5.84]], "born_charges_e": [{"site": "Ag", "mean": 1.09, "tensor": [[0.88, 0, 0], [0, 0.88, 0], [0, 0, 1.5]]}, {"site": "Ga1", "mean": 2.67, "tensor": [[2.39, 0, 0], [0, 2.39, 0], [0, 0, 3.22]]}, {"site": "Ga2", "mean": 2.63, "tensor": [[3.09, 0.39, 0], [-0.49, 2.74, 0], [0, 0, 2.06]]}, {"site": "Se", "mean": -1.51, "tensor": [[-1.65, 0.76, -0.26], [0.76, -1.65, -0.26], [0.06, 0.06, -1.24]]}, {"site": "S", "mean": -2.06, "tensor": [[-2.09, 0.52, 0.37], [0.52, -2.09, 0.37], [0.4, 0.4, -2.0]]}]}, "structure": {"cell": {"a": 5.365, "c": 11.431}, "sites": [["Ag", "1a", 0, 0, 0], ["Ga", "1b", 0.5, 0.5, 0.5], ["Ga", "4m", 0, 0.5, 0.2694], ["Se", "4n", 0.2672, 0.2672, 0.146], ["S", "4n", 0.243, 0.243, 0.606]], "relaxed_in": "r²SCAN", "starting_structure": "a calculated one, made by putting other elements into a structure from the Materials Project or the Crystallography Open Database and relaxing it with the learned potential PET-OMat"}, "ground_state": {"method": "r²SCAN", "program": "dft", "energy_above_hull_meV_per_atom": 13, "magnetic_order": "none"}, "notes_on_the_results": {"notes": ["Those differ slightly, which adds to the error of any difference between the runs, and can by itself fail a check.", "The field's k-mesh was a little too coarse. So HSE06's response is corrected by two thirds of the change that r²SCAN shows from that mesh to a converged one, since HSE06's electronic permittivity changed by about that share in our tests. Uncorrected, the mean electronic permittivity is 5.81.", "Where the gap without exact exchange is narrow or closed, as it is here, HSE06's electronic permittivity can be far off."]}, "run_times": {"this_property": ["HSE06 single point (14 atoms, 32 k-points): 21 s on 16 vCPUs (AMD EPYC).", "HSE06 DFPT permittivity and Born charges with their ground state (14 atoms, 32 k-points): 15 min on 32 vCPUs (Intel Xeon).", "r²SCAN DFPT permittivity and Born charges with their ground state (14 atoms, 32 k-points): 2.3 min on 16 vCPUs (Intel Xeon).", "r²SCAN DFPT permittivity and Born charges with their ground state (14 atoms, 64 k-points, further k-points of its own for the field's response): 53 s on 16 vCPUs (AMD EPYC).", "Together these used 8.8 vCPU-hours."]}}